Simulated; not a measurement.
{"formula": "RbAgNiCl6", "space_group": "P312", "property": "band gap", "method": {"name": "HSE06, without phonons or spin–orbit coupling", "program": "dft", "known_error": "In our tests on 44 magnetic insulators of 3d metals, HSE06 missed the measured gap, mostly an edge of absorption, by 0.7 eV on average, and was usually too wide."}, "notes": ["Whether the gap is direct is judged in the zone of the magnetic cell, which is twice as large as the crystal's primitive cell and folds its bands.", "The remaining notes are on the crystal's structure and ground state.", "r²SCAN+U+rVV10 can choose the wrong magnetic order, or give one to a crystal that really has none."], "values": {"band_gap_eV": 1.4, "gap_type": "direct", "least_direct_gap_eV": 1.4, "sizes_of_the_largest_moments_within_atomic_spheres_μB": {"Ni": 1.69, "Ag": 0.63, "Cl": 0.23}}, "structure": {"cell": {"a": 6.313, "c": 7.306}, "sites": [["Rb", "1a", 0, 0, 0], ["Ag", "1d", "1/3", "2/3", 0.5], ["Ni", "1f", "2/3", "1/3", 0.5], ["Cl", "6l", 0.3724, 0.0121, 0.6911]], "relaxed_in": "r²SCAN+U+rVV10 (U = 2.4 eV on Ni)", "starting_structure": "a calculated one from the Alexandria database"}, "ground_state": {"method": "r²SCAN+U+rVV10", "program": "dft", "energy_above_hull_meV_per_atom": 100, "band_gap_eV": 0.6, "magnetic_order": "antiferromagnetic"}, "run_times": {"this_property": ["HSE06 single point with band energies (18 atoms, 32 k-points, bands at 3 k-points, spin-polarised): 2.6 min on 16 vCPUs (Intel Xeon)."]}}